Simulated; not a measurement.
{"material": "perovskite BaTiO₃ with 2 Ca for Ba in 8 formula units, with its cations in a quasi-random order, stress-free", "wanted": "its permittivity, soft modes and gap, as a capacitor's dielectric", "series": ["perovskite ATiO₃ with 2 Ca for A in 8 formula units, with its cations in a quasi-random order, stress-free: A changes", "perovskite BaTiO₃ with n times 1 Ca for Ba, with its cations in a quasi-random order, stress-free: the share changes", "perovskite BaMO₃ with 2 Ca for Ba in 8 formula units, with its cations in a quasi-random order, stress-free: M changes", "perovskite BaTiO₃ with 2 M for Ba in 8 formula units, with its cations in a quasi-random order, stress-free: M changes"], "method": "Plane-wave PAW DFT in VASP 6.6.1 (a patched build, r10), at 0 K and without spin, in a neutral periodic cell, Ba₆Ca₂Ti₈O₂₄. It has a cutoff of 600 eV, mostly the GW potentials, a correction for Pulay stress, and 8 k-points, moved a quarter of a step off Γ. Its cations' order is the one in that cell whose pair correlations are nearest to a random alloy's. The learned potential PET-MAD searched for distortions from 34 shaken starts, and PBEsol relaxed its lowest 2 minima and went on from the lowest. As the cell repeats, its added Ca atoms form endless rows of sites under 4 Å apart. Each functional relaxed the atoms and the lattice itself, and went on downhill wherever a vibration at Γ was unstable, alone or with a strain, whose stiffness was taken from the learned potential. So only distortions with this cell's period were tried. Force constants are by central differences: along all 117 directions in PBEsol, and along the soft and polar ones (19 in r²SCAN+rVV10 and 21 in the LDA) in the others, with PBEsol's between the rest. Optical permittivities and Born charges are by perturbation theory, which VASP doesn't have for meta-GGAs. So each permittivity that is labelled r²SCAN+rVV10 has that functional's structure and forces, but PBEsol's optical part and Born charges on that structure. For fields of 1 MV/cm, the atoms are relaxed at fixed strain under the field's forces on their zero-field Born charges, with the symmetry that the field leaves. Gaps are on a finer mesh through Γ. A hybrid's is for the r²SCAN+rVV10 structure, as PBEsol's gap there plus the hybrid's change from it on a coarse mesh. The dielectric-dependent hybrid is PBE0 with its share of exact exchange set to 1 over PBEsol's mean optical permittivity there.", "definitions": "Permittivities are relative and at fixed strain, for one domain with classical ions at 0 K, and have no part from moving walls, hopping defects or carriers. a, b and c are the conventional axes of the ideal perovskite structure, as this cell deforms them. Where it shears them, values along a, b and c are along the three perpendicular directions that lie nearest to them. A mean is a third of the trace. A numerical range is for every force constant being 0.1 eV/Å² stiffer or softer, and a permittivity is given as over a value where a direction that carries a dipole is too flat to resolve. The permittivity between two fields is the change in electric displacement over the change in field, each applied to the relaxed cell. An axis's soft mode is the lowest transverse vibration that gives at least a tenth of the ions' permittivity along it, or else the one that gives most. Where several give about a tenth, a slight change in the forces can change which that is. A negative frequency is an imaginary one. A polar distortion is one that allows a polarisation which the ions on their ideal sites wouldn't, and may be only a dopant's off-centring. Shifts are from the nearest ideal sites, less the anions' mean shift. Their polarisation has no part from the electrons, and includes that of the atoms that move around a dopant or vacancy, which isn't ferroelectricity. Space groups hold within 0.012 Å, and coordinations are Hoppe's effective ones. A cell's framework is the bonds of the cations on Ti's sites, up to 1.3 times each one's mean length. The cell counts as its phase while it keeps most of the ideal framework's bonds, gains few others, and keeps roughly its shape, so it may be tilted, distorted, or rebuilt around a dopant.", "known_errors": ["Against measurements, where the first method is judged by marks that were set beforehand. In these checks alone, a cell with any polar distortion counts as having a 1/ε of 0, since none of the measured crystals is ferroelectric.", "1/ε of titanates and KTaO₃ at room temperature, in r²SCAN+rVV10, PBEsol and the LDA: 5 values are off by a mean 46%, 61% and 32%, or with signs −43%, −61% and −12% (mark 20%). That misses. Scored again afterwards, with each polar cell's own permittivity: 5 values are off by a mean 36%, 42% and 32%, or with signs −33%, −41% and −12%.", "1/ε of rutile, titanates and BaZrO₃ under 50 K, in r²SCAN+rVV10, PBEsol and the LDA: 6 values are off by a mean 32%, 49% and 31%, or with signs −27%, −49% and −2.7% (mark 20%). That misses.", "1/ε between undoped oxides or their axes, in r²SCAN+rVV10, PBEsol and the LDA: 20 changes are off by 23%, 24% and 26% of their mean size (mark 50%); the sign is right in 20, 20 and 20 of 20 (mark 80%). That passes. Scored again afterwards, with each polar cell's own permittivity: 20 changes are off by 24%, 26% and 26% of their mean size; the sign is right in 20, 19 and 20 of 20.", "1/ε with doping or alloying, in rutile, perovskites and MgO, where Al in rutile has only a sign, in r²SCAN+rVV10, PBEsol and the LDA: 7 changes are off by 132%, 122% and 136% of their mean size (mark 50%); the sign is right in 8, 5 and 7 of 10 (mark 80%). That misses. Scored again afterwards, with each polar cell's own permittivity: 7 changes are off by 62%, 72% and 63% of their mean size; the sign is right in 8, 6 and 7 of 10.", "Whether a crystal, alloy or strained film is ferroelectric when cold, in r²SCAN+rVV10, PBEsol and the LDA: it's right in 17, 15 and 17 of 19 (mark 80%). That passes.", "SrTiO₃'s permittivity between ±1 MV/cm at room temperature, from a fit that is probably extrapolated, and which of two directions in rutile a field lowers more, in r²SCAN+rVV10, PBEsol and the LDA: 1 value is off by 39%, 54% and 17%, or with signs 39%, 54% and 17% (mark 30%); the sign is right in 1, 1 and 1 of 1 (mark 100%). That misses.", "Undoped oxides' soft modes at room temperature, in r²SCAN+rVV10, PBEsol and the LDA: 11 values are off by a mean 17%, 27% and 15%, or with signs −14%, −27% and −9% (mark 15%). That misses.", "Undoped oxides' lattice constants at room temperature, in r²SCAN+rVV10, PBEsol and the LDA: 12 values are off by a mean 0.2%, 0.3% and 1.2%, or with signs −0.2%, −0.3% and −1.2% (mark 0.5%). That passes.", "Undoped oxides' optical permittivity, which for the first method is PBEsol's on its structure, in r²SCAN+rVV10, PBEsol and the LDA: 7 values are off by a mean 15%, 16% and 15%, or with signs 15%, 16% and 15% (mark 10%). That misses.", "Undoped oxides' gaps, mostly optical ones, in HSE06, the dielectric-dependent hybrid, r²SCAN+rVV10, PBEsol and the LDA: 18 values are off by a mean 8%, 6%, 29%, 42% and 40%, or with signs −2.6%, 3.0%, −29%, −42% and −40% (mark 10%); 11 changes are off by 38%, 20%, 38%, 48% and 43% of their mean size (mark 50%); the sign is right in 10, 11, 10, 9 and 10 of 11 (mark 80%). That passes.", "A ferroelectric cell's permittivity is that of one frozen domain. So a dopant or strain that makes it more polar can lower it here, and yet raise it at room temperature, by bringing the Curie point nearer. No such permittivity has a check against measurements.", "A finer k-mesh moved a soft mode's force constant by up to 0.1 eV/Å² in rutile, anatase and SrTiO₃, which is about 3% of a permittivity of 100, and 30% of one of 1,000. Equivalent axes can differ by as much. Four cases were repeated whole on finer meshes, which moved their gaps by under 1%.", "In the first 63 repeats in Quantum ESPRESSO, with other potentials, PBEsol's 1/ε differed by a median 3%. Soft crystals differed more: KTaO₃'s permittivity was about 330 here and 2,500 there, and BaO's 109 and 75.", "A doped cell is one arrangement, and not an average over them. So the arrangement, and the cell's shape, can decide the sign of a change, and of a trend with the share.", "The learned potential slightly favours polar forms. Of the first 135 cells that were searched again from another seed, two ended lower, by 1 and 4 meV per formula unit. "], "doubts": ["Some of these results are doubtful; see the notes after them."], "static_permittivity_along_a_b_c": {"r²SCAN+rVV10": [870, 870, 26.7], "PBEsol": [465, 465, 26.7], "LDA": [329, 329, 33.4]}, "mean_static_permittivity": {"r²SCAN+rVV10": 590, "PBEsol": 319, "LDA": 230}, "optical_permittivity_along_a_b_c": {"PBEsol on the r²SCAN+rVV10 structure": [6.27, 6.27, 5.54], "PBEsol": [6.24, 6.24, 5.54], "LDA": [6.38, 6.38, 5.8]}, "along b (the most polarisable axis in PBEsol)": {"static_permittivity's_numerical_range": {"r²SCAN+rVV10": [650, 1340], "PBEsol": [393, 570], "LDA": [292, 378]}, "permittivity_between_fields_of_±1_MV_per_cm": {"r²SCAN+rVV10": 192, "PBEsol": 180, "LDA": 175}, "polarisation_gained_in_each_field_uC_per_cm2": {"r²SCAN+rVV10": [16.93, 16.93], "PBEsol": [15.81, 15.81], "LDA": [15.43, 15.43]}, "energy_stored_in_each_field_J_per_cm3": {"r²SCAN+rVV10": [5.34, 5.34], "PBEsol": [5.55, 5.55], "LDA": [5.93, 5.93]}}, "soft_mode_along_a_b_c_per_cm": {"r²SCAN+rVV10": [52, 52, 171], "PBEsol": [72, 72, 164], "LDA": [84, 84, 171]}, "its_share_of_the_ions'_permittivity": {"r²SCAN+rVV10": [0.99, 0.99, 0.38], "PBEsol": [0.98, 0.98, 0.42], "LDA": [0.92, 0.92, 0.34]}, "the_cell's_lowest_and_highest_optical_vibration_per_cm": {"PBEsol": [72, 793]}, "gap_eV": {"r²SCAN+rVV10": 2.3, "PBEsol": 1.92, "LDA": 1.89, "HSE06": 3.42, "dielectric-dependent hybrid": 3.4}, "dielectric-dependent_hybrid's_share_of_exact_exchange": 0.166, "space_group": {"r²SCAN+rVV10": "P4mm, with a polar distortion", "PBEsol": "P4mm, with a polar distortion", "LDA": "P4mm, with a polar distortion"}, "a_b_c_A": {"r²SCAN+rVV10": [3.93, 3.93, 4.048], "PBEsol": [3.92, 3.92, 4.043], "LDA": [3.893, 3.893, 3.971]}, "angles_deg": {"r²SCAN+rVV10": [90.0, 90.0, 90.0], "PBEsol": [90.0, 90.0, 90.0], "LDA": [90.0, 90.0, 90.0]}, "volume_per_formula_unit_A3": {"r²SCAN+rVV10": 62.53, "PBEsol": 62.12, "LDA": 60.19}, "mean_polar_shift_of_Ti_along_a_b_c_A": {"r²SCAN+rVV10": [0.0, 0.0, 0.182], "PBEsol": [0.0, 0.0, 0.188], "LDA": [0.0, 0.0, 0.152]}, "polarisation_of_the_ions'_shifts_by_formal_charges_uC_per_cm2": {"r²SCAN+rVV10": 28.2, "PBEsol": 30.2, "LDA": 25.6}, "mean_angle_at_the_anions_that_join_octahedra_deg": {"r²SCAN+rVV10": 172.3, "PBEsol": 172.1, "LDA": 173.3}, "what_explains_them_in_r²SCAN+rVV10": {"by_element": {"Ca": {"mean_bond_A": 2.601, "shortest_bond_A": 2.476, "coordination": 8.6, "largest_shift_A": 0.42, "mean_PBEsol_born_charge_along_a_b_c_e": [2.57, 2.57, 2.59]}, "Ba": {"mean_bond_A": 2.819, "shortest_bond_A": 2.764, "coordination": 11.8, "largest_shift_A": 0.11, "mean_PBEsol_born_charge_along_a_b_c_e": [2.73, 2.73, 2.87]}, "Ti": {"mean_bond_A": 1.948, "shortest_bond_A": 1.826, "coordination": 5.4, "largest_shift_A": 0.19, "mean_PBEsol_born_charge_along_a_b_c_e": [6.91, 6.91, 5.56]}, "O": {"largest_shift_A": 0.09, "mean_PBEsol_born_charge_along_a_b_c_e": [-3.2, -3.2, -2.78]}}, "framework's_bonds": {"ideal": 48, "lost": 0, "new": 0}, "valence_edge": {"over_the_mean_potential_at_the_oxygen_cores_eV": 122.23, "elements'_shares": {"O": 0.99}}, "conduction_edge": {"over_the_mean_potential_at_the_oxygen_cores_eV": 124.53, "elements'_shares": {"Ti": 0.96}}}, "changes": {"from": "perovskite BaTiO₃, stress-free", "1000 over the mean static permittivity": {"r²SCAN+rVV10": -18.8, "PBEsol": -14.8, "LDA": -6.9, "methods_agree_on_the_sign": "yes"}, "the permittivity between fields of ±1 MV/cm along the most polarisable axis": {"r²SCAN+rVV10": 138.6, "PBEsol": 113.6, "LDA": -84.0, "methods_agree_on_the_sign": "no"}, "the gap, in eV": {"r²SCAN+rVV10": -0.45, "PBEsol": -0.4, "LDA": -0.24, "HSE06": -0.45, "dielectric-dependent hybrid": -0.48, "methods_agree_on_the_sign": "yes"}}, "r²SCAN+rVV10_structure": {"cell_A": [[7.861, 0.0, 0.0], [0.0, 7.861, 0.0], [0.0, 0.0, 8.096]], "fractional_positions": {"Ca": "0.0000 0.0000 0.0429; 0.0000 0.0000 0.5429", "Ba": "0.0000 0.5000 0.0039; 0.0000 0.5000 0.5039; 0.5000 0.0000 0.0039; 0.5000 0.0000 0.5039; 0.5000 0.5000 0.0049; 0.5000 0.5000 0.5049", "Ti": "0.2462 0.2462 0.2634; 0.2462 0.2462 0.7634; 0.2462 0.7538 0.2634; 0.2462 0.7538 0.7634; 0.7538 0.2462 0.2634; 0.7538 0.2462 0.7634; 0.7538 0.7538 0.2634; 0.7538 0.7538 0.7634", "O": "0.2422 0.2422 0.9889; 0.0000 0.2431 0.2375; 0.2431 0.0000 0.2375; 0.2422 0.2422 0.4889; 0.0000 0.2431 0.7375; 0.2431 0.0000 0.7375; 0.2422 0.7578 0.9889; 0.0000 0.7569 0.2375; 0.2476 0.5000 0.2463; 0.2422 0.7578 0.4889; 0.0000 0.7569 0.7375; 0.2476 0.5000 0.7463; 0.7578 0.2422 0.9889; 0.5000 0.2476 0.2463; 0.7569 0.0000 0.2375; 0.7578 0.2422 0.4889; 0.5000 0.2476 0.7463; 0.7569 0.0000 0.7375; 0.7578 0.7578 0.9889; 0.5000 0.7524 0.2463; 0.7524 0.5000 0.2463; 0.7578 0.7578 0.4889; 0.5000 0.7524 0.7463; 0.7524 0.5000 0.7463"}}, "notes_on_the_results": {"doubts": ["In r²SCAN+rVV10 a vibration that carries a dipole is so soft that the static permittivity along b (the most polarisable axis in PBEsol) is uncertain by more than 20%.", "In r²SCAN+rVV10, PBEsol and the LDA the cell is polar, so its permittivity may be a frozen ferroelectric's, and far from that at room temperature."]}, "run_times": ["a search with the learned potential PET-MAD, 3 runs (20 to 40 atoms): 81 to 237 s each on 16 vCPUs (AMD EPYC).", "PBEsol relaxation in VASP, 3 runs (40 atoms): 236 to 1,102 s each on 32 vCPUs (AMD EPYC).", "PBEsol forces on displaced atoms in VASP, 2 runs (40 atoms): 1,689 to 1,893 s each on 32 vCPUs (AMD EPYC).", "r²SCAN+rVV10 relaxation in VASP (40 atoms): 1,190 s on 32 vCPUs (AMD EPYC).", "PBEsol permittivity and Born charges by perturbation theory in VASP, 2 runs (40 atoms): 2,319 to 2,357 s each on 32 vCPUs (AMD EPYC).", "r²SCAN+rVV10 forces on displaced atoms in VASP, 2 runs (40 atoms): 1,041 to 1,243 s each on 32 vCPUs (AMD EPYC).", "r²SCAN+rVV10 relaxation under constant forces in VASP, 2 runs (40 atoms): 1,767 to 1,898 s each on 32 vCPUs (AMD EPYC).", "r²SCAN+rVV10 levels on a fine mesh in VASP (40 atoms): 882 s on 32 vCPUs (AMD EPYC).", "PBEsol relaxation under constant forces in VASP (40 atoms): 621 s on 32 vCPUs (AMD EPYC).", "PBEsol levels on a fine mesh in VASP, 2 runs (40 atoms): 443 to 529 s each on 32 vCPUs (AMD EPYC).", "LDA relaxation in VASP (40 atoms): 565 s on 32 vCPUs (AMD EPYC).", "LDA forces on displaced atoms in VASP, 2 runs (40 atoms): 352 to 1,053 s each on 32 vCPUs (AMD EPYC).", "LDA permittivity and Born charges by perturbation theory in VASP (40 atoms): 3,402 s on 32 vCPUs (Intel Xeon).", "LDA relaxation under constant forces in VASP (40 atoms): 467 s on 32 vCPUs (Intel Xeon).", "LDA levels on a fine mesh in VASP (40 atoms): 662 s on 32 vCPUs (AMD EPYC).", "HSE06 single point in VASP, 3 runs (20 to 40 atoms): 410 to 1,228 s each on 32 vCPUs (AMD EPYC).", "dielectric-dependent hybrid single point in VASP (40 atoms): 645 s on 32 vCPUs (AMD EPYC).", "PBEsol relaxation in VASP, 6 runs (20 atoms): 103 to 265 s each on 16 vCPUs (AMD EPYC, Intel Xeon).", "PBEsol forces on displaced atoms in VASP, 4 runs (20 atoms): 582 to 845 s each on 16 vCPUs (AMD EPYC).", "r²SCAN+rVV10 relaxation in VASP, 2 runs (20 atoms): 628 to 630 s each on 16 vCPUs (AMD EPYC).", "PBEsol permittivity and Born charges by perturbation theory in VASP, 2 runs (20 atoms): 872 to 1,120 s each on 16 vCPUs (AMD EPYC, Intel Xeon).", "r²SCAN+rVV10 forces on displaced atoms in VASP, 5 runs (20 atoms): 498 to 1,066 s each on 16 vCPUs (AMD EPYC, Intel Xeon).", "LDA relaxation in VASP, 2 runs (20 atoms): 141 to 174 s each on 16 vCPUs (AMD EPYC, Intel Xeon).", "LDA forces on displaced atoms in VASP, 3 runs (20 atoms): 151 to 623 s each on 16 vCPUs (AMD EPYC).", "PBEsol levels on a fine mesh in VASP, 2 runs (20 atoms): 107 to 291 s each on 16 vCPUs (AMD EPYC, Intel Xeon)."]}